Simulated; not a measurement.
{"formula": "Ca2RhPd", "space_group": "P4/mmm", "property": "relaxed structure and formation energy", "method": {"name": "r²SCAN", "program": "dft", "known_error": "On alloys and other crystals with few anions or none in our tests, it missed measured formation enthalpies by 0.05 eV per atom and volumes by 1.5% on average. Its competing phases and elements may have used any of our builds. Put on one zero, their energies agreed within 0.13 meV per atom in nine of ten, but about one magnetic run in fifty ended in another state."}, "notes": ["A learned potential took the relaxation's first steps, and DFT finished it. No distortion of lower symmetry was looked for, except any that an order of spins or orbitals brings, so the crystal may be unstable against one.", "The hull is built from a list of measured and predicted phases of these elements, in the same method. Most of those were relaxed by a learned potential and then loosely by DFT, which in a few left the potential's cell as it was.", "In our tests the cohesive energies of 22 transition metals missed by 0.4 eV per atom on average, and a compound carries its elements' errors in proportion.", "The states at the Fermi level are averaged over about 0.1 eV.", "The formation energy is relative to fcc Ca, fcc Rh and fcc Pd (ferromagnetic in r²SCAN, unlike the real metal; the moments lower that metal by about 10 meV per Pd atom)."], "structure": {"cell": {"a": 3.474, "c": 6.765}, "sites": [["Ca", "2g", 0, 0, 0.2429], ["Rh", "1c", 0.5, 0.5, 0], ["Pd", "1d", 0.5, 0.5, 0.5]], "relaxed_in": "r²SCAN", "before_relaxation": {"source": "a calculated one from the Alexandria database", "space_group": "P4/mmm", "cell": {"a": 3.498, "c": 6.831}, "sites": [["Ca", "2g", 0, 0, 0.2418], ["Rh", "1c", 0.5, 0.5, 0], ["Pd", "1d", 0.5, 0.5, 0.5]]}}, "values": {"formation_energy_eV_per_atom": -0.479, "energy_above_hull_meV_per_atom": 77, "cohesive_energy_eV_per_atom": 3.91, "band_gap_eV": 0.0, "states_at_fermi_level_per_eV_per_atom": 0.36, "unenhanced_sommerfeld_coefficient_mJ_per_K2_per_mol_of_atoms": 0.85, "density_g_per_cm3": 5.89, "volume_Å3_per_atom": 20.41, "magnetic_order": "none", "dimensions_of_bonding": 3, "is_polar": false, "nearest_neighbours_Å": {"Ca–Rh": 2.96, "Ca–Pd": 3.01}, "neighbours": {"Ca": "4 Rh at 2.96 Å, 4 Pd at 3.01 Å and 6 Ca (1 at 3.29, 4 at 3.47 and 1 at 3.48 Å)", "Rh": "8 Ca at 2.96 Å, 2 Pd at 3.38 Å and 4 Rh at 3.47 Å", "Pd": "8 Ca at 3.01 Å, 2 Rh at 3.38 Å and 4 Pd at 3.47 Å"}, "lowest_mixture_of_other_formulas": [{"formula": "Ca3Pd2", "space_group": "R-3", "share_of_atoms": 0.625, "formation_energy_eV_per_atom": -0.621, "structure_is_from": "the Materials Project"}, {"formula": "CaRh2", "space_group": "P6_3/mmc", "share_of_atoms": 0.375, "formation_energy_eV_per_atom": -0.448, "structure_is_by_analogy": true}], "energy_above_that_mixture_meV_per_atom": 77}, "notes_on_the_results": {"notes": ["Another structure of this formula, one built by analogy with a form of Mg₂RhPd, in space group Fm-3m, lies 11 meV per atom above the crystal.", "No lower state came from starting with parallel or opposed spins."]}, "run_times": {"relaxation_and_ground_state": ["The learned potential PET-MAD, first guess at the structure, which DFT may not use (4 atoms): 13 s on 4 vCPUs (AMD EPYC).", "r²SCAN single point, 12 runs: from 4 s (4 atoms, 392 k-points, light settings) to 19 s (8 atoms, 250 k-points, spin-polarised, light settings) on 4 vCPUs, summing to 1.8 min.", "r²SCAN relaxation (4 atoms, 486 k-points, 4 steps): 8 s on 4 vCPUs (Intel Xeon).", "r²SCAN relaxation (4 atoms, 2,560 k-points, 5 steps): 11 s on 16 vCPUs (AMD EPYC).", "r²SCAN single point with band energies (4 atoms, 512 k-points, bands at 256 k-points): 9 s on 4 vCPUs (Intel Xeon).", "Together these used 12 vCPU-minutes."]}}